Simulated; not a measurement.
{"formula": "BaSrZnS3", "space_group": "Pnma", "property": "phonon spectrum", "method": {"name": "harmonic phonons by finite displacements in r²SCAN+rVV10", "program": "The DFT code for the forces and phonopy 4.13 for the interpolation, with our own scripts for the force constants and sums", "known_error": "In our tests of r²SCAN on insulators without moments, the highest optical frequency at Γ, without any longitudinal shift, was typically 1.3% from the measured one (91 crystals) and the entropy at 298 K 1.2% (62), with nine in ten within about 6 and 4%, but one soft polar mode was 30% too low."}, "notes": ["The force constants are from frozen waves at 8 distinct wavevectors, on a superlattice that is at least 8 Å across.", "The LO–TO splitting is from Born charges and ε∞ found by perturbation theory with r²SCAN.", "The optical frequencies at Γ are without the shift of the longitudinal modes.", "On a superlattice under 10 Å across the displacements may be off by 5% or more, since it has few of the long waves on which they rest.", "The sums over the modes are given whether or not the crystal survives to each temperature, and leave out anharmonicity and thermal expansion.", "An instability between the calculated wavevectors could be missed, as could a weak one to a uniform strain.", "The Debye temperature is that of a Debye spectrum with the same mean frequency, and can lie far from the usual one, which rests on the sound waves.", "The dispersion's lines are in the reciprocal axes of the conventional cell, and run from Γ up to the wave that doubles the primitive cell. A point with * is interpolated, which is least sure for the lowest branches, and can make a real mode imaginary. At ζ = 0 the longitudinal modes have their shift for that direction. On a superlattice under 10 Å across, a low mode with * can be off by half or more, as one was in our test of HfVGe.", "Wavevectors q are in the reciprocal axes of the conventional cell.", "The remaining notes are on the crystal's structure and ground state.", "The gap in r²SCAN+rVV10 is typically 20 to 30% too narrow, by our tests."], "structure": {"cell": {"a": 8.599, "b": 4.082, "c": 16.962}, "sites": [["Ba", "4c", 0.2411, 0.25, 0.0429], ["Sr", "4c", 0.078, 0.25, 0.7822], ["Zn", "4c", 0.1342, 0.25, 0.3636], ["S", "4c", 0.1827, 0.25, 0.2285], ["S", "4c", 0.3788, 0.25, 0.4207], ["S", "4c", 0.4981, 0.25, 0.897]], "relaxed_in": "r²SCAN+rVV10", "starting_structure": "a calculated one from the Open Quantum Materials Database"}, "values": {"has_imaginary_modes": false, "highest_frequency_cm-1": 336, "optical_frequencies_at_gamma_cm-1": [42, 48, 51, 52, 65, 65, 72, 77, 79, 80, 82, 83, 86, 88, 91, 96, 97, 98, 104, 104, 105, 105, 118, 120, 121, 121, 121, 124, 130, 132, 141, 141, 152, 165, 168, 168, 171, 172, 172, 173, 174, 177, 182, 183, 185, 199, 202, 203, 220, 224, 243, 243, 246, 247, 248, 248, 249, 252, 253, 255, 263, 282, 288, 300, 316, 316, 320, 323, 335], "highest_longitudinal_frequency_at_gamma_cm-1": 336, "frequencies_at_zone_boundary_cm-1": {"q = (0, 0, 1/2)": [24, 24, 27, 27, 45, 45, 64, 64, 65, 65, 68, 68, 79, 79, 85, 85, 94, 94, 96, 96, 104, 104, 105, 105, 112, 112, 121, 121, 123, 123, 125, 125, 137, 137, 151, 151, 164, 164, 169, 169, 172, 172, 175, 175, 181, 181, 182, 182, 203, 203, 222, 222, 242, 242, 243, 243, 248, 248, 249, 249, 257, 257, 262, 262, 284, 284, 312, 312, 322, 322, 336, 336], "q = (1/2, 0, 0)": [42, 42, 51, 51, 61, 61, 62, 62, 70, 70, 74, 74, 82, 82, 82, 82, 87, 87, 103, 103, 104, 104, 105, 105, 108, 108, 113, 113, 118, 118, 130, 130, 134, 134, 137, 137, 168, 168, 170, 170, 171, 171, 177, 177, 180, 180, 181, 181, 199, 199, 208, 208, 243, 243, 243, 243, 248, 248, 250, 250, 259, 259, 265, 265, 298, 298, 305, 305, 327, 327, 331, 331], "q = (1/2, 0, 1/2)": [42, 42, 51, 51, 56, 56, 61, 61, 75, 75, 79, 79, 80, 80, 82, 82, 91, 91, 96, 96, 104, 104, 104, 104, 107, 107, 111, 111, 126, 126, 128, 128, 134, 134, 136, 136, 168, 168, 169, 169, 171, 171, 178, 178, 180, 180, 181, 181, 199, 199, 207, 207, 243, 243, 244, 244, 248, 248, 250, 250, 260, 260, 264, 264, 295, 295, 307, 307, 328, 328, 330, 330], "q = (1/2, 1/2, 1/2)": [71, 71, 71, 71, 76, 76, 76, 76, 89, 89, 89, 89, 96, 96, 96, 96, 103, 103, 103, 103, 115, 115, 115, 115, 125, 125, 125, 125, 148, 148, 148, 148, 154, 154, 154, 154, 164, 164, 164, 164, 190, 190, 190, 190, 209, 209, 209, 209, 217, 217, 217, 217, 219, 219, 219, 219, 248, 248, 248, 248, 274, 274, 274, 274, 285, 285, 285, 285, 314, 314, 314, 314], "q = (1/2, 1/2, 0)": [71, 71, 71, 71, 76, 76, 76, 76, 89, 89, 89, 89, 95, 95, 95, 95, 104, 104, 104, 104, 114, 114, 114, 114, 125, 125, 125, 125, 148, 148, 148, 148, 153, 153, 153, 153, 164, 164, 164, 164, 190, 190, 190, 190, 209, 209, 209, 209, 217, 217, 217, 217, 219, 219, 219, 219, 248, 248, 248, 248, 274, 274, 274, 274, 285, 285, 285, 285, 314, 314, 314, 314], "q = (0, 1/2, 1/2)": [72, 72, 73, 73, 77, 77, 79, 79, 84, 84, 90, 90, 93, 93, 96, 96, 105, 105, 107, 107, 108, 108, 121, 121, 124, 124, 126, 126, 139, 139, 144, 144, 154, 154, 161, 161, 161, 161, 168, 168, 184, 184, 196, 196, 202, 202, 210, 210, 213, 213, 214, 214, 221, 221, 225, 225, 246, 246, 249, 249, 272, 272, 277, 277, 287, 287, 295, 295, 311, 311, 312, 312], "q = (0, 1/2, 0)": [73, 73, 73, 73, 78, 78, 79, 79, 80, 80, 90, 90, 95, 95, 96, 96, 104, 104, 106, 106, 109, 109, 120, 120, 124, 124, 126, 126, 140, 140, 143, 143, 154, 154, 158, 158, 163, 163, 168, 168, 184, 184, 196, 196, 202, 202, 210, 210, 213, 213, 214, 214, 221, 221, 225, 225, 246, 246, 249, 249, 272, 272, 277, 277, 287, 287, 295, 295, 311, 311, 312, 312]}, "dispersion_cm-1": {"(ζ, 0, 0)": {"ζ = 0": [0, 0, 0, 42, 48, 51, 52, 65, 65, 72, 77, 79, 81, 82, 83, 86, 88, 91, 96, 97, 98, 104, 104, 105, 105, 117, 120, 121, 121, 121, 124, 130, 141, 141, 144, 152, 165, 167, 168, 171, 172, 172, 173, 177, 177, 182, 183, 185, 199, 203, 220, 224, 228, 243, 243, 246, 248, 248, 249, 252, 252, 253, 263, 269, 288, 300, 301, 316, 316, 323, 333, 335], "ζ = 1/4*": [25, 27, 44, 44, 53, 56, 58, 63, 64, 70, 75, 75, 76, 83, 84, 86, 92, 93, 96, 101, 103, 104, 104, 105, 105, 113, 115, 116, 121, 123, 124, 128, 137, 139, 142, 144, 167, 168, 170, 171, 171, 172, 173, 177, 178, 181, 183, 184, 200, 200, 213, 215, 237, 243, 243, 246, 248, 248, 249, 251, 257, 257, 262, 268, 293, 300, 302, 310, 322, 325, 331, 334], "ζ = 1/2": [42, 42, 51, 51, 61, 61, 62, 62, 70, 70, 74, 74, 82, 82, 82, 82, 87, 87, 103, 103, 104, 104, 105, 105, 108, 108, 113, 113, 118, 118, 130, 130, 134, 134, 137, 137, 168, 168, 170, 170, 171, 171, 177, 177, 180, 180, 181, 181, 199, 199, 208, 208, 243, 243, 243, 243, 248, 248, 250, 250, 259, 259, 265, 265, 298, 298, 305, 305, 327, 327, 331, 331]}, "(0, ζ, 0)": {"ζ = 0": [0, 0, 0, 42, 48, 51, 52, 65, 65, 72, 77, 79, 80, 82, 83, 86, 88, 91, 96, 97, 98, 104, 104, 105, 105, 117, 120, 121, 121, 121, 124, 130, 132, 141, 141, 152, 165, 168, 168, 171, 172, 172, 173, 174, 177, 183, 185, 199, 202, 203, 220, 221, 224, 243, 246, 247, 248, 248, 249, 252, 253, 255, 263, 282, 288, 300, 302, 316, 316, 320, 323, 335], "ζ = 1/4*": [49, 55, 62, 65, 65, 75, 78, 80, 81, 81, 82, 84, 86, 90, 95, 95, 95, 99, 104, 105, 106, 108, 110, 115, 116, 123, 124, 127, 130, 132, 132, 135, 135, 139, 144, 144, 159, 162, 166, 168, 189, 191, 192, 192, 194, 197, 199, 199, 200, 206, 213, 218, 225, 232, 233, 236, 246, 246, 246, 251, 265, 269, 271, 280, 284, 296, 296, 307, 311, 314, 317, 319], "ζ = 1/2": [73, 73, 73, 73, 78, 78, 79, 79, 80, 80, 90, 90, 95, 95, 96, 96, 104, 104, 106, 106, 109, 109, 120, 120, 124, 124, 126, 126, 140, 140, 143, 143, 154, 154, 158, 158, 163, 163, 168, 168, 184, 184, 196, 196, 202, 202, 210, 210, 213, 213, 214, 214, 221, 221, 225, 225, 246, 246, 249, 249, 272, 272, 277, 277, 287, 287, 295, 295, 311, 311, 312, 312]}, "(0, 0, ζ)": {"ζ = 0": [0, 0, 0, 42, 48, 51, 52, 65, 65, 72, 77, 79, 80, 82, 83, 86, 88, 91, 96, 97, 98, 104, 104, 105, 105, 120, 120, 121, 121, 123, 125, 130, 132, 141, 150, 152, 165, 167, 168, 171, 172, 172, 173, 174, 177, 182, 183, 185, 202, 203, 220, 224, 237, 243, 243, 246, 247, 248, 248, 252, 253, 255, 263, 264, 282, 288, 307, 316, 320, 323, 335, 336], "ζ = 1/4*": [12, 14, 23, 35, 39, 57, 60, 65, 65, 66, 70, 75, 79, 80, 84, 85, 92, 95, 96, 98, 102, 104, 104, 105, 105, 119, 121, 121, 122, 123, 125, 127, 135, 140, 150, 152, 164, 166, 168, 170, 172, 172, 174, 177, 177, 182, 183, 184, 202, 203, 221, 223, 239, 243, 243, 245, 248, 248, 248, 251, 255, 256, 262, 263, 282, 287, 309, 315, 321, 323, 336, 336], "ζ = 1/2": [24, 24, 27, 27, 45, 45, 64, 64, 65, 65, 68, 68, 79, 79, 85, 85, 94, 94, 96, 96, 104, 104, 105, 105, 112, 112, 121, 121, 123, 123, 125, 125, 137, 137, 151, 151, 164, 164, 169, 169, 172, 172, 175, 175, 181, 181, 182, 182, 203, 203, 222, 222, 242, 242, 243, 243, 248, 248, 249, 249, 257, 257, 262, 262, 284, 284, 312, 312, 322, 322, 336, 336]}}, "density_of_states": {"bin_width_cm-1": 20, "percent_of_modes": [0, 1, 2, 10, 11, 11, 9, 5, 7, 8, 7, 4, 8, 5, 4, 4, 2]}, "mean_frequency_cm-1": 168, "mean_frequency_by_element_cm-1": {"Ba": 91, "Sr": 116, "Zn": 149, "S": 218}, "debye_temperature_of_the_mean_frequency_K": 322, "widest_gap_cm-1": 0, "zero_point_energy_meV_per_atom": 31.3, "vibrational_free_energy_meV_per_atom": {"50 K": 31, "100 K": 27, "200 K": 7, "298 K": -23, "600 K": -159, "1000 K": -398}, "vibrational_entropy_J_per_K_mol_atoms": {"50 K": 3.7, "100 K": 11.7, "200 K": 25.0, "298 K": 34.0, "600 K": 50.8, "1000 K": 63.5}, "isochoric_heat_capacity_J_per_K_mol_atoms": {"50 K": 7.5, "100 K": 15.8, "200 K": 21.7, "298 K": 23.4, "600 K": 24.5, "1000 K": 24.8}, "isochoric_specific_heat_at_298_K_J_per_g_K": 0.363, "mean_on_site_force_constant_N_per_m": {"Ba": 79, "Sr": 77, "Zn": 104, "S": 97}, "rms_displacement_along_one_axis_at_298_K_Å": {"Ba": 0.097, "Sr": 0.096, "Zn": 0.098, "S": 0.095}, "rms_displacement_along_one_axis_at_0_K_Å": {"Ba": 0.039, "Sr": 0.043, "Zn": 0.046, "S": 0.053}, "rms_displacement_by_axis_at_298_K_Å": {"Ba": {"a": 0.098, "b": 0.096, "c": 0.096}, "Sr": {"a": 0.096, "b": 0.089, "c": 0.103}, "Zn": {"a": 0.095, "b": 0.102, "c": 0.097}, "S": {"a": 0.093, "b": 0.096, "c": 0.096}}}, "ground_state": {"method": "r²SCAN+rVV10", "program": "dft", "energy_above_hull_meV_per_atom": 8, "magnetic_order": "none"}, "notes_on_the_results": {"notes": ["The zone's boundary is listed only where a wave doubles the cell. The softest mode there has 39% of its kinetic energy on Ba, 24% on S, 21% on Sr and 16% on Zn, and moves the atoms mostly along b.", "The spectrum has no gap wider than 6 cm⁻¹."]}, "run_times": {"this_property": ["r²SCAN+rVV10 single point, 98 runs: from 14 s (24 atoms, 48 k-points) to 69 s (48 atoms, 24 k-points) on 16 vCPUs (AMD EPYC), summing to 62 min.", "r²SCAN DFPT permittivity and Born charges with their ground state (24 atoms, 30 k-points, further k-points of its own for the field's response): 57 s on 16 vCPUs (AMD EPYC).", "phonopy, phonon spectrum and thermal properties from given force constants (24 atoms): 5 s on 4 vCPUs (AMD EPYC).", "phonopy, phonon density of states from given force constants (24 atoms): 3 s on 4 vCPUs (AMD EPYC).", "phonopy, phonon dispersion from given force constants (24 atoms): 2 s on 4 vCPUs (AMD EPYC).", "Together these used 17 vCPU-hours."]}}